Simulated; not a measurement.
{"formula": "CdSnP2", "space_group": "I-42d", "property": "point defect", "of": {"defect": "P on Cd's site"}, "method": {"name": "r²SCAN+rVV10 supercell at one k-point, searched from several starting structures in PBEsol, corrected for its size, and set against HSE06's band edges", "program": "VASP 6.6.1, with our DFT code for the band edges and the permittivity, and pydefect 0.10.1 for the correction", "known_error": "This sort of defect wasn't checked systematically, but donors' levels deeper than 0.1 eV were 0.4 eV from measured ones on average, and anion vacancies' 0.6 eV; formation energies were 0.5 eV off for Schottky and Frenkel pairs, nearly all in halides, and a like calculation of neutral oxygen vacancies was 0.8 eV off."}, "notes": ["Charges from +3 to −1 were calculated, in a supercell of 48 atoms whose images lie 11.0 Å apart. There, at one mean-value k-point, away from Γ, VASP relaxed 16 defect structures with PBEsol, and then, with r²SCAN+rVV10, the best at each charge that the defect held. A relaxation stops, often at its first step in the second functional, once it is predicted to gain under 4 meV more in the first or 8 meV in the second, and that gain is counted. One that runs out of steps may have up to 50 meV left. The size correction (after Kumagai and Oba) uses a static permittivity of 13.2 to 13.4 by axis."], "caution": "Some of these results are doubtful; see the notes after them.", "structure": {"cell": {"a": 5.91, "c": 11.553}, "sites": [["Cd", "4a", 0, 0, 0], ["Sn", "4b", 0, 0, 0.5], ["P", "8d", 0.2571, 0.25, 0.125]], "relaxed_in": "r²SCAN+rVV10", "starting_structure": "a calculated one from the Materials Project"}, "values": {"host_band_gap_eV": 1.2, "stable_charges": [3, 2, 1, 0, -1], "transition_levels": [{"charges": "+3/+2", "above_valence_band_eV": 0.05, "below_conduction_band_eV": 1.15}, {"charges": "+2/+1", "above_valence_band_eV": 0.27, "below_conduction_band_eV": 0.93}, {"charges": "+1/0", "above_valence_band_eV": 1.02, "below_conduction_band_eV": 0.18}, {"charges": "0/-1", "above_valence_band_eV": 1.15, "below_conduction_band_eV": 0.05}], "formation_energy_with_fermi_level_at_valence_band_top_eV": {"+3": 1.03, "+2": 1.08, "+1": 1.35, "0": 2.37, "-1": 3.52}, "formation_energy_with_fermi_level_in_mid_gap_eV": 1.95, "growth_for_these_energies": {"favours_the_defect": "most", "chemical_potentials_from_elements_at_0_K_eV": {"P": -0.05, "Cd": -0.46}, "in_equilibrium_with": ["solid CdP₄ from the Materials Project", "solid SnP₂ (structure by analogy)"]}, "opposite_growth": {"chemical_potentials_from_elements_at_0_K_eV": {"P": -0.33, "Cd": 0.0}, "in_equilibrium_with": ["elemental Cd", "elemental Sn"], "adds_to_formation_energy_eV": 0.73}, "unpaired_electrons": {"+3": 0, "+2": 1, "+1": 0, "0": 1, "-1": 0}, "capture_of_a_carrier": {"charge_before": 2, "captures": "electron", "zero_phonon_line_eV": 0.93, "relaxation_energy_eV": 0.28, "mean_phonon_energy_meV": 23, "huang_rhys_factor": 12.2, "classical_barrier_to_nonradiative_capture_eV": 0.38, "emission_peak_if_radiative_eV": 0.65, "emission_width_at_300_K_eV": 0.29}}, "ground_state": {"method": "r²SCAN+rVV10", "program": "our DFT code", "energy_above_hull_meV_per_atom": 0, "magnetic_order": "none"}, "notes_on_the_results": {"notes": ["Aligned by the mean electrostatic potential, HSE06's valence-band top lies 0.24 eV below r²SCAN+rVV10's, and its conduction-band bottom 0.15 eV above r²SCAN+rVV10's, whose gap is 0.81 eV with the supercell's settings. These values leave out spin–orbit coupling, which hardly changes the ground state's gap. Unless it is said below, a deep level stays put while those edges move, so its depth changes by that edge's shift.", "At a charge of +3, it has 4 P at 2.29 Å, where Cd had 4 P at 2.56 Å. At a charge of +2, with one unpaired electron and 60% of the atoms' spin on three P, it has 4 P at 2.29 to 2.46 Å, where Cd had 4 P at 2.56 Å. At a charge of +1, it has 4 P at 2.30 to 2.55 Å, where Cd had 4 P at 2.56 Å. At a charge of 0, with one unpaired electron and 49% of the atoms' spin on two P, it has 4 P at 2.28 to 2.52 Å, where Cd had 4 P at 2.56 Å, and lies 0.4 Å off the site. At a charge of −1, it has 3 P at 2.19 to 2.42 Å, where Cd had 4 P at 2.56 Å, and lies 0.6 Å off the site.", "At a charge of +2 the defect can capture an electron from the conduction-band bottom, which frees 0.93 eV. The atoms then move, by 4.2 amu^½ Å in mass-weighted distance, and give 0.28 eV to phonons, so the emission peaks at 0.65 eV. Of that relaxation, 0.04 eV is the correction for the cell's size, mostly for the ions' polarisation beyond it. The motion and its forces are only those within the cell. By the forces that set off that motion, the phonons' mean energy is 23 meV, and so the Huang–Rhys factor is 12. That makes the band 0.19 eV wide at half its height in the cold, and 0.29 eV at 300 K. The two states' parabolas cross 0.38 eV up, which is the classical barrier to capture without light. Any error in HSE06's gap passes into these energies. Stiff modes rule the phonons' mean energy, so the Huang–Rhys factor is a lower bound. In our tests in GaN, this method's emission peaks were 0.15 to 0.9 eV too low.", "That near the valence-band top, and at so high a charge, (+3/+2) and (+2/+1) may not lie in the gap at all, given the error of the correction for the cell's size.", "The level (+3/+2) lies inside r²SCAN's own valence band, and would leave the gap if it moved with that edge to HSE06's. The level (0/−1) lies inside r²SCAN's own conduction band, and would leave the gap if it moved with that edge to HSE06's. The level (0/−1) lies so near the conduction-band bottom that the charge −1 may not be stable. The charges +2 and 0 are stable by 0.11 eV at most, which is within this method's error, so they may not all be stable. Places off the site weren't searched at a charge of +3, and so small an ion may lie lower at one. Only the nearest neighbours are listed, so longer bonds may be left out.", "The remaining notes are on the crystal's structure and ground state.", "At its size, the gap in r²SCAN+rVV10 is typically 20 to 40% too narrow, by our tests, and can be under half the real one."]}, "run_times": {"this_property": ["Our DFT code, r²SCAN single point, 2 runs (8 atoms): 8 s (75 k-points) and 13 s (200 k-points) on 4 vCPUs (AMD EPYC).", "Our DFT code, r²SCAN single point with band energies, 3 runs (8 atoms): from 8 s (5×5×5 k-mesh, bands at 4 k-points) to 20 s (147 k-points, bands at 70 k-points) on 4 vCPUs (AMD EPYC), summing to 37 s.", "Our DFT code, HSE06 single point (8 atoms, 75 k-points): 27 s on 16 vCPUs (AMD EPYC).", "Our DFT code, r²SCAN DFPT Γ-point phonons, permittivity and Born charges with their ground state (8 atoms, 147 k-points, 147-point k-mesh for the density and further k-points of its own for the field's response): 46 s on 16 vCPUs (AMD EPYC).", "pydefect, finite-size charge corrections, 19 runs: 2 to 3 s each on 4 vCPUs (AMD EPYC), summing to 41 s.", "Its runs, timed or not, include those on the perfect crystal, and any on an element, but not those behind its hull of competing phases."]}}